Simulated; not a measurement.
{"formula": "Sr2VO3(PO4)", "space_group": "Cm", "property": "Raman spectrum", "method": {"name": "harmonic modes at Γ, from force constants, Born charges and Raman tensors by perturbation theory in r²SCAN, with Placzek's formula for a powder's areas at 532 nm and 300 K, off resonance", "program": "The DFT code, with our own scripts for the modes, their symmetries and their areas", "known_error": "In our tests on 40 insulators, half of 110 measured Raman lines were met within 1.4%, and nine in ten within 7%; the line of largest area was the one that is measured strongest in 8 of 10 crystals (whose spectra we took from memory), and no efficiency was set against a measured one."}, "notes": ["Strongest means of largest area. Widths aren't calculated, and a narrow line may stand taller.", "Only a few kinds of bond are examined in naming a mode's motion, so it may also stretch others.", "Stability away from Γ wasn't calculated.", "The remaining notes are on the crystal's structure and ground state.", "In our tests on thirteen oxides of pentavalent V, the gap in r²SCAN was from 13% narrower than the measured one to 30% wider, and more often wider."], "values": {"lines_allowed_by_symmetry": 30, "strongest_line_cm-1": 967, "strongest_line_percent_of_area": 17, "strongest_line_efficiency_1e-9_per_cm_per_sr": 59, "total_efficiency_1e-9_per_cm_per_sr": 350, "lines": [{"frequency_cm-1": 57, "symmetry": "A″", "area_percent_of_strongest": 3, "kinetic_energy_and_motion": "Sr 84%"}, {"frequency_cm-1": 106, "symmetry": "A′", "area_percent_of_strongest": 8, "kinetic_energy_and_motion": "O 85%"}, {"frequency_cm-1": 110, "symmetry": "A″", "area_percent_of_strongest": 3, "kinetic_energy_and_motion": "O 74%, Sr 20%"}, {"frequency_cm-1": 111, "symmetry": "A′", "area_percent_of_strongest": 4, "kinetic_energy_and_motion": "Sr 46%, O 37%"}, {"frequency_cm-1": 142, "symmetry": "A″", "area_percent_of_strongest": 4, "kinetic_energy_and_motion": "O 45%, Sr 34%"}, {"frequency_cm-1": 153, "symmetry": "A″", "area_percent_of_strongest": 5, "kinetic_energy_and_motion": "O 66%, Sr 34%"}, {"frequency_cm-1": 154, "symmetry": "A′", "area_percent_of_strongest": 3, "kinetic_energy_and_motion": "Sr 49%, O 35%"}, {"frequency_cm-1": 162, "symmetry": "A″", "area_percent_of_strongest": 2, "kinetic_energy_and_motion": "O 81%, Sr 18%"}, {"frequency_cm-1": 183, "symmetry": "A′", "area_percent_of_strongest": 3, "kinetic_energy_and_motion": "O 44%, Sr 43%"}, {"frequency_cm-1": 198, "symmetry": "A′", "area_percent_of_strongest": 1, "kinetic_energy_and_motion": "Sr 48%, O 34%"}, {"frequency_cm-1": 213, "symmetry": "A″", "area_percent_of_strongest": "<1", "kinetic_energy_and_motion": "O 62%, Sr 28%"}, {"frequency_cm-1": 252, "symmetry": "A″", "area_percent_of_strongest": 1, "kinetic_energy_and_motion": "O 48%, Sr 31%, V 20%"}, {"frequency_cm-1": 278, "symmetry": "A′", "area_percent_of_strongest": 29, "kinetic_energy_and_motion": "O 79%, V 15%"}, {"frequency_cm-1": 313, "symmetry": "A′", "area_percent_of_strongest": 41, "kinetic_energy_and_motion": "O 76%, V 15%"}, {"frequency_cm-1": 318, "symmetry": "A″", "area_percent_of_strongest": 48, "kinetic_energy_and_motion": "O 92%"}, {"frequency_cm-1": 351, "symmetry": "A′", "area_percent_of_strongest": 42, "kinetic_energy_and_motion": "O 87%"}, {"frequency_cm-1": 391, "symmetry": "A′", "area_percent_of_strongest": 3, "kinetic_energy_and_motion": "O 90%"}, {"frequency_cm-1": 406, "symmetry": "A″", "area_percent_of_strongest": 54, "kinetic_energy_and_motion": "O 93%"}, {"frequency_cm-1": 429, "symmetry": "A′", "area_percent_of_strongest": 12, "kinetic_energy_and_motion": "O 72%, V 27%"}, {"frequency_cm-1": 439, "symmetry": "A″", "area_percent_of_strongest": 17, "kinetic_energy_and_motion": "O 99%"}, {"frequency_cm-1": 519, "symmetry": "A′", "area_percent_of_strongest": 3, "kinetic_energy_and_motion": "O 72%, P 28%"}, {"frequency_cm-1": 544, "symmetry": "A″", "area_percent_of_strongest": 4, "kinetic_energy_and_motion": "O 76%, P 23%"}, {"frequency_cm-1": 618, "symmetry": "A′", "area_percent_of_strongest": 33, "kinetic_energy_and_motion": "P 51%, O 41%"}, {"frequency_cm-1": 842, "symmetry": "A′", "area_percent_of_strongest": 62, "kinetic_energy_and_motion": "O 76%, V 21%"}, {"frequency_cm-1": 857, "symmetry": "A″", "area_percent_of_strongest": 29, "kinetic_energy_and_motion": "O 65%, V 35%"}, {"frequency_cm-1": 867, "symmetry": "A′", "area_percent_of_strongest": 27, "kinetic_energy_and_motion": "O 74%, V 23%"}, {"frequency_cm-1": 967, "symmetry": "A′", "area_percent_of_strongest": 100, "kinetic_energy_and_motion": "O 84%; stretches P–O"}, {"frequency_cm-1": 997, "symmetry": "A′", "area_percent_of_strongest": 28, "kinetic_energy_and_motion": "O 96%; stretches P–O"}, {"frequency_cm-1": 1062, "symmetry": "A″", "area_percent_of_strongest": 9, "kinetic_energy_and_motion": "O 56%, P 44%; stretches P–O"}, {"frequency_cm-1": 1074, "symmetry": "A′", "area_percent_of_strongest": 8, "kinetic_energy_and_motion": "O 57%, P 43%; stretches P–O"}], "optical_modes_by_where_symmetry_allows_them": {"Raman and infrared": "17A′ + 13A″"}, "mean_electronic_permittivity": 2.94}, "structure": {"cell": {"a": 7.415, "b": 9.676, "c": 4.862, "beta": 100.67}, "sites": [["Sr", "4b", 0, 0.1964, 0], ["V", "2a", 0.2993, 0, 0.5773], ["P", "2a", 0.7253, 0, 0.412], ["O", "2a", 0.1497, 0, 0.2742], ["O", "2a", 0.5287, 0, 0.5021], ["O", "2a", 0.8671, 0, 0.6824], ["O", "4b", 0.2346, 0.3686, 0.2395], ["O", "4b", 0.267, 0.1428, 0.7602]], "relaxed_in": "r²SCAN", "starting_structure": "a calculated one from the Open Quantum Materials Database"}, "ground_state": {"method": "r²SCAN", "program": "dft", "energy_above_hull_meV_per_atom": 37, "magnetic_order": "none"}, "notes_on_the_results": {"notes": ["In the vibration at 967 cm⁻¹, with the largest move of an atom taken as 0.1 Å, the first-order changes of length include −0.05 to +0.15 Å for P–O (1.52 to 1.60 Å long, and changing most at 1.60), −0.09 to −0.06 Å for V–O (1.67 to 1.80 Å long, and changing most at 1.80) and +0.02 to +0.05 Å for Sr–O (2.45 to 2.54 Å long, and changing most at 2.46).", "For the three strongest lines, the sites with at least 15% of the kinetic energy are: O2 (31%), O5 (24%) and O1 (19%) in the A′ line at 967 cm⁻¹; O5 (57%) and V (21%) in the A′ line at 842 cm⁻¹; O1 (46%), O5 (18%) and O4 (15%) in the A″ line at 406 cm⁻¹. An element's sites are numbered in the structure's order.", "Polar modes are given at their transverse frequencies, with only the Raman area that is scattered within about 15 cm⁻¹ of those. Their longitudinal and oblique waves scatter at other frequencies, up to 1132 cm⁻¹, and are left out of the lines, the total and the shares."]}, "run_times": {"this_property": ["r²SCAN DFPT Γ-point phonons, permittivity and Born charges with their ground state (11 atoms, 48 k-points, further k-points of its own for the field's response): 47 s on 16 vCPUs (Intel Xeon).", "r²SCAN DFPT Raman tensors and χ⁽²⁾ with their ground state (11 atoms, 36 k-points, further k-points of its own for the field's response): 55 s on 16 vCPUs (Intel Xeon).", "Together these used 27 vCPU-minutes."]}}